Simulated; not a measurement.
{"formula": "B6C", "space_group": "R-3m", "property": "Seebeck coefficient against doping and temperature", "of": {"carriers": "holes"}, "method": {"name": "Boltzmann equation at a constant relaxation time, on HSE06's bands with spin–orbit coupling", "program": "The DFT code and BoltzTraP2 26.3.1", "known_error": "In our tests on five undoped semimetals at 300 K, it had the wrong sign in two, and missed the measured coefficients by 8 to 79 μV/K, while it gave another, Fe₂VAl, a false gap of about 1 eV. In later tests with the DFT code on ScAs and WSi₂, whose bands overlap by over 1 eV, it had the right signs, and missed their small coefficients by up to 7 μV/K. Our only test on a doped crystal whose bands overlap by over 0.1 eV in r²SCAN was Cu₃SbSe₄, which is really a semiconductor, and there it missed measured coefficients by up to 370 μV/K. Our tests had bands that were fitted to HSE06's levels at fewer k-points."}, "notes": ["Each mass is that of one parabolic band with as many holes and the same conductivity or Seebeck coefficient. Those are of the holes alone, and count the undoped crystal's own among them.", "The values without an axis are for grains of all orientations side by side.", "While one sign of carrier conducts, the coefficient depends on how the relaxation time changes with energy, and not on its length. The second set of values has scattering in proportion to the density of states, which in doped crystals missed measurements by more, nearly always falling short, and sometimes had the wrong sign.", "Doping only moves the Fermi level in the static crystal's bands, which is crude at 10²¹ per cm³. Phonon drag and polarons are left out, and whether the crystal can be so doped or so heated isn't calculated."], "caution": "Some of these results are doubtful; see the notes after them.", "structure": {"cell": {"a": 5.541, "c": 12.218}, "sites": [["B", "18h", 0.1125, 0.8875, 0.3886], ["B", "18h", 0.1601, 0.8399, 0.1409], ["C", "6c", 0, 0, 0.1307]], "relaxed_in": "r²SCAN", "starting_structure": "a calculated one from the Open Quantum Materials Database"}, "values": {"net_doping_per_cm3": [1e+18, 1e+19, 1e+20, 1e+21], "seebeck_coefficient_microvolt_per_K": {"300 K": [17, 305, 290, 112], "600 K": [3, 29, 216, 165], "900 K": [0, 8, 89, 185]}, "seebeck_coefficient_with_scattering_by_density_of_states_microvolt_per_K": {"300 K": [-271, -213, 204, 86], "600 K": [-173, -177, -164, 112], "900 K": [-140, -141, -153, 7]}, "seebeck_coefficient_by_axis_microvolt_per_K": {"a": {"300 K": [-101, 206, 287, 111], "600 K": [-73, -54, 142, 164], "900 K": [-61, -56, 9, 177]}, "c": {"300 K": [410, 451, 293, 114], "600 K": [294, 309, 327, 166], "900 K": [235, 242, 278, 193]}}, "conductivity_over_relaxation_time_1e18_per_ohm_m_s": {"300 K": [0.46, 0.59, 4.2, 39], "600 K": [4.2, 4.1, 5.3, 35], "900 K": [9.9, 9.8, 9.8, 31]}, "conductivity_over_relaxation_time_by_axis_1e18_per_ohm_m_s": {"a": {"300 K": [0.53, 0.52, 3.2, 30], "600 K": [5.0, 4.7, 4.7, 26], "900 K": [12, 12, 10, 25]}, "c": {"300 K": [0.32, 0.71, 6.1, 57], "600 K": [2.6, 2.8, 6.4, 51], "900 K": [6.1, 6.3, 8.7, 45]}}, "undoped_seebeck_coefficient_microvolt_per_K": {"300 K": -25, "600 K": 1, "900 K": -1}, "undoped_seebeck_coefficient_with_scattering_by_density_of_states_microvolt_per_K": {"300 K": -268, "600 K": -173, "900 K": -139}, "undoped_seebeck_coefficient_by_axis_microvolt_per_K": {"a": {"300 K": -133, "600 K": -75, "900 K": -62}, "c": {"300 K": 387, "600 K": 292, "900 K": 234}}, "undoped_conductivity_over_relaxation_time_1e18_per_ohm_m_s": {"300 K": 0.48, "600 K": 4.2, "900 K": 9.9}, "undoped_conductivity_over_relaxation_time_by_axis_1e18_per_ohm_m_s": {"a": {"300 K": 0.57, "600 K": 5.0, "900 K": 12}, "c": {"300 K": 0.3, "600 K": 2.6, "900 K": 6.1}}, "undoped_carriers_of_each_sign_per_cm3": {"300 K": 3.9e+18, "600 K": 3.7e+19, "900 K": 9.4e+19}, "fermi_level_below_the_valence_band_top_eV": {"300 K": [-0.1, -0.07, -0.01, 0.08], "600 K": [-0.14, -0.14, -0.08, 0.05], "900 K": [-0.19, -0.19, -0.15, 0.01]}, "conductivity_mass_in_electron_masses": {"300 K": [0.68, 0.68, 0.68, 0.72], "600 K": [0.77, 0.77, 0.77, 0.82], "900 K": [0.88, 0.88, 0.88, 0.93]}, "seebeck_mass_in_electron_masses": {"300 K": [4.5, 4.5, 4.5, 4.1], "600 K": [3.9, 3.9, 3.8, 3.6], "900 K": [3.4, 3.4, 3.4, 3.2]}, "highest_power_factor_over_relaxation_time_1e10_W_per_m_K2_s": {"300 K": 54, "600 K": 94, "900 K": 110}, "doping_at_that_power_factor_per_cm3": {"300 K": 5e+20, "600 K": 1e+21, "900 K": 1e+21}, "seebeck_coefficient_at_that_power_factor_microvolt_per_K": {"300 K": 157, "600 K": 168, "900 K": 185}, "gap_of_these_bands_eV": 0.13}, "ground_state": {"method": "r²SCAN", "program": "dft", "energy_above_hull_meV_per_atom": 54, "magnetic_order": "none"}, "notes_on_the_results": {"notes": ["HSE06's levels were calculated at every k-point. A rough fit to them, from r²SCAN's bands, served only to choose the first of those k-points.", "The bands have a gap of 0.13 eV, against an overlap of 0.41 eV in r²SCAN with spin–orbit coupling. A narrow gap or an overlap can change much with the method, and these results with it.", "Within 0.3 eV of their top, the valence bands have maxima at Γ (one valley, shared by 2 bands) and at a point near k = (0.31, 0.31, 0) (6 valleys, 0.01 eV lower). Here k is in the reciprocal axes of the conventional cell. Valleys with a barrier of under 15 meV between them count as one. Where two bands cross, the interpolation can make the crossing look like a valley.", "The sums count the calculated bands' states within 1.2 eV of the band edges, with BoltzTraP2's limit on the Fermi function's argument (fd._FD_XMAX) set to 60. For the second set, our script finds the mean squared velocity at each energy in bins of 0.005 meV, on up to eight randomly shifted k-meshes.", "BoltzTraP2 interpolated the bands from 435 k-points that symmetry leaves distinct, and misses further points near the edges by about 2 meV. As a check, the sums were repeated with those further points in the interpolation, and on a coarser mesh of the interpolated bands, each time with other random shifts. That changes the given tables of Seebeck coefficients and conductivities by 1% or less, with a coefficient's size taken as at least 86 μV/K and at most 500.", "If the real crystal has a gap, even HSE06 may leave it too narrow or closed, since the structure was relaxed without one, which can move the bonds that set it.", "The undoped crystal's own electrons and holes change the coefficient by 10 μV/K or more up to 10¹⁹ per cm³ at 300 K, up to 10²⁰ at 600 K and up to 10²¹ at 900 K, and the second set's often at heavier doping and lower temperature too. Those values hang on the gap, and on giving electrons and holes the same relaxation time.", "The undoped values hang on the gap, and the coefficient above all on the assumption that electrons and holes have the same relaxation time. At 600 K the two sets disagree even in its sign, so the bands alone don't settle it.", "The highest power factor is sought among the dopings of 10¹⁷ to 10²¹ per cm³ that give the coefficient the carriers' own sign, and leave the Fermi level within 0.5 eV of the gap. At 900 K it is still rising at one of those limits."]}, "run_times": {"this_property": ["r²SCAN+SOC single point with band energies, 7 runs (14 atoms, 8×8×8 k-mesh): from 10 s (bands at 13 k-points) to 27 s (bands at 253 k-points) on 16 vCPUs (AMD EPYC), summing to 1.9 min.", "Gaussian-process model of a hybrid's correction to the bands, 5 runs: 2 s each on 4 vCPUs, summing to 10 s.", "HSE06+SOC single point with band energies, 4 runs (14 atoms, 4×4×4 k-mesh, light settings): from 33 s (bands at 20 k-points) to 53 s (bands at 28 k-points) on 16 vCPUs (AMD EPYC), summing to 3.1 min.", "HSE06+SOC single point with band energies, 4 runs (14 atoms, 4×4×4 k-mesh, light settings): from 52 s (bands at 19 k-points) to 6.6 min (bands at 243 k-points) on 16 vCPUs (Intel Xeon), summing to 15 min.", "BoltzTraP2, band interpolation and Boltzmann transport, 3 runs (14 atoms, 6 bands): from 34 s (467 irreducible k-points) to 56 s (435 irreducible k-points) on 4 vCPUs (Intel Xeon), summing to 2.1 min.", "BoltzTraP2, band interpolation and search for valleys (14 atoms, 6 bands, 435 irreducible k-points): 17 s on 4 vCPUs (Intel Xeon).", "Together these used 5.4 vCPU-hours."]}}